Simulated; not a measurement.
{"material": "amorphous Ba₀.₈Zr₀.₂O₁.₂ on InGaAs₂", "family": "amorphous insulators on silicon, germanium and other cubic channels", "design": {"channel": "InGaAs2", "host": "Ba", "guest": "Zr", "share": 0.2, "nitrogen": 0}, "what": "one cell of amorphous Ba₀.₈Zr₀.₂O₁.₂", "formula": "Ba32Zr8O48", "method": "Quenched from the melt with the learned potential PET-MAD, which also gave the vibrations, and relaxed with its cell in r²SCAN (our DFT code). The gap with vibrations is from one snapshot, so its difference from the gap at rest is noisy. A gap is at Γ. It passes over one filled level for every 20 anions, and up to as many empty ones that are spread over fewer than ten atoms. Our DFT code is version 0.2.0, and VASP is version 6.6.1, in our patched build r10. PET-MAD gives forces in two ways, as the gradient of its energy and by a quicker direct prediction, which needn't agree with it. This cell was quenched with the gradient, and the glasses in the method's own check against measurements with the direct forces. The optical permittivity is from r²SCAN in VASP.", "check_against_measurements": {"summary": "This method failed its check, against internal photoemission from one group on 12 channels and photoemission from seven groups on silicon. Between channels, a change in the insulator's conduction edge over the channel's valence edge was 0.68 eV off (root mean square), where 0.5 was allowed and predicting no change gives 0.70. A change of insulator was 0.69 eV off for electrons, against 0.64, and 0.87 for holes, against 0.92. Without silica, both were about twice as far off as predicting no change. Against internal photoemission, the conduction edges of insulators other than silica lay 0.5 eV too low on silicon, on average, and 0.5 eV too high on germanium. Barriers for holes were 0.7 eV too high on average, and Al₂O₃'s and HfO₂'s on silicon 0.9 to 2.3 eV too high. Nine of the alloy channels weren't compared, SiGe among them. The channel's gap, which the barrier for electrons subtracts, is unchecked, as are the density, the permittivity and the bonds.", "properties": {}}, "caveats": ["By our own rule, a cell is partly crystallised if its cations' strongest Bragg peak is over half a perfect crystal's. Glassy ones have 0.15 to 0.4 of it, and some lie between.", "The hybrid's gaps of these glasses can miss those of real films by about 2 eV either way. Silica's is 9.9 eV against a measured 8.9 (Afanas'ev and Stesmans, 2000)."], "quench_ps": 14.1, "partly_crystallised": false, "density_g_cm3": 5.161, "optical_permittivity_zz": 3.568, "gap_ev": {"r2scan": 3.095, "hse06": 3.991, "dielectric_dependent_pbe0": 4.966, "dielectric_dependent_pbe0_with_vibrations": 4.81}, "cations": {"Ba": {"anions_around": 5.312, "median_bond_angstrom": 2.688}, "Zr": {"anions_around": 4.625, "median_bond_angstrom": 2.007}}, "largest_force_left_ev_angstrom": 0.119, "structure_from_learned_potential": {"lattice_angstrom": [[12.561, 0.0, 0.0], [0.0, 12.561, 0.0], [0.0, 0.0, 12.561]], "sites_fractional": [["Ba", 0.4, 0.5683, 0.5452], ["O", 0.5938, 0.018, 0.5344], ["Ba", 0.0957, 0.8287, 0.411], ["Ba", 0.0948, 0.9442, 0.8451], ["Zr", 0.8977, 0.3499, 0.4864], ["Ba", 0.7679, 0.8423, 0.8802], ["O", 0.6185, 0.7313, 0.8285], ["Zr", 0.6324, 0.1236, 0.8654], ["O", 0.9816, 0.4446, 0.8261], ["Ba", 0.1544, 0.5309, 0.3805], ["Ba", 0.5897, 0.2212, 0.5996], ["O", 0.401, 0.3968, 0.1305], ["Ba", 0.8144, 0.0155, 0.5796], ["O", 0.16, 0.1955, 0.1108], ["O", 0.2382, 0.3443, 0.9746], ["O", 0.3856, 0.4781, 0.3576], ["Ba", 0.1711, 0.535, 0.9062], ["O", 0.9279, 0.939, 0.7435], ["Ba", 0.8775, 0.0844, 0.0353], ["Ba", 0.3693, 0.0667, 0.7676], ["O", 0.1665, 0.4388, 0.1945], ["Ba", 0.0425, 0.0877, 0.2821], ["O", 0.9903, 0.5585, 0.038], ["O", 0.0209, 0.6607, 0.4997], ["O", 0.3899, 0.1823, 0.6068], ["Zr", 0.8914, 0.533, 0.9196], ["Zr", 0.4563, 0.3582, 0.2863], ["Ba", 0.5687, 0.8488, 0.676], ["Ba", 0.8248, 0.6717, 0.4455], ["Zr", 0.2541, 0.3264, 0.1373], ["O", 0.7858, 0.2414, 0.4638], ["Zr", 0.2549, 0.7717, 0.6672], ["Ba", 0.0568, 0.5206, 0.6439], ["O", 0.2349, 0.6776, 0.014], ["O", 0.0268, 0.145, 0.9053], ["Ba", 0.9327, 0.7579, 0.6762], ["Ba", 0.6517, 0.6282, 0.1975], ["O", 0.7441, 0.1481, 0.7556], ["Ba", 0.92, 0.2545, 0.7744], ["O", 0.396, 0.7257, 0.7136], ["O", 0.7824, 0.8893, 0.0704], ["O", 0.5211, 0.2287, 0.8349], ["O", 0.859, 0.662, 0.8381], ["O", 0.2722, 0.7499, 0.5115], ["O", 0.5694, 0.9807, 0.8476], ["O", 0.6738, 0.1431, 0.0159], ["O", 0.8232, 0.4753, 0.5438], ["Ba", 0.0716, 0.7321, 0.1168], ["Ba", 0.3573, 0.8116, 0.3265], ["O", 0.5305, 0.2641, 0.394], ["Ba", 0.2109, 0.2636, 0.585], ["O", 0.2554, 0.0614, 0.9458], ["O", 0.4726, 0.9677, 0.2701], ["O", 0.7583, 0.4581, 0.9551], ["Zr", 0.8507, 0.8905, 0.2256], ["Zr", 0.1744, 0.1951, 0.9329], ["O", 0.5383, 0.4459, 0.6308], ["O", 0.8275, 0.7374, 0.2547], ["Ba", 0.3076, 0.0455, 0.1562], ["O", 0.4872, 0.5091, 0.8972], ["O", 0.9904, 0.9381, 0.1541], ["Ba", 0.3438, 0.5963, 0.1605], ["O", 0.2331, 0.923, 0.7021], ["O", 0.8931, 0.1983, 0.1927], ["O", 0.7559, 0.8196, 0.5812], ["O", 0.3375, 0.2381, 0.2567], ["O", 0.4991, 0.7374, 0.1354], ["O", 0.9814, 0.4052, 0.3648], ["O", 0.9177, 0.9365, 0.3743], ["Ba", 0.6296, 0.8762, 0.3995], ["Ba", 0.5784, 0.3689, 0.018], ["O", 0.1375, 0.694, 0.7423], ["O", 0.2434, 0.4576, 0.6104], ["Ba", 0.7089, 0.1849, 0.2815], ["Ba", 0.3918, 0.3753, 0.7746], ["Ba", 0.5864, 0.9365, 0.104], ["Ba", 0.9655, 0.3831, 0.1687], ["Ba", 0.412, 0.0973, 0.4204], ["O", 0.1894, 0.6985, 0.2722], ["O", 0.22, 0.2225, 0.7817], ["O", 0.6011, 0.4083, 0.2306], ["O", 0.7208, 0.9814, 0.2584], ["Ba", 0.6517, 0.5452, 0.7773], ["O", 0.0009, 0.3011, 0.5949], ["O", 0.6142, 0.6503, 0.3932], ["Ba", 0.6359, 0.457, 0.4551], ["Ba", 0.4431, 0.7053, 0.9207], ["O", 0.2266, 0.9735, 0.3198]]}, "structure_after_r2scan": {"lattice_angstrom": [[12.761, 0.427, 0.308], [0.427, 11.388, 0.408], [0.308, 0.408, 13.084]], "sites_fractional": [["Ba", 0.3447, 0.5069, 0.5404], ["O", 0.6375, 0.0185, 0.57], ["Ba", 0.1355, 0.8318, 0.4341], ["Ba", 0.0903, 0.9227, 0.9156], ["Zr", 0.8921, 0.3278, 0.4816], ["Ba", 0.806, 0.8534, 0.9039], ["O", 0.7362, 0.6728, 0.8152], ["Zr", 0.6192, 0.1245, 0.8447], ["O", 0.8722, 0.4513, 0.7741], ["Ba", 0.1476, 0.4711, 0.3766], ["Ba", 0.5203, 0.2037, 0.584], ["O", 0.4059, 0.4138, 0.124], ["Ba", 0.8191, 0.0628, 0.6242], ["O", 0.1779, 0.2092, 0.1218], ["O", 0.2503, 0.365, 0.9727], ["O", 0.415, 0.5489, 0.3436], ["Ba", 0.1373, 0.5728, 0.9295], ["O", 0.9278, 0.9823, 0.781], ["Ba", 0.842, 0.1195, 0.0479], ["Ba", 0.3729, 0.0077, 0.7837], ["O", 0.1516, 0.4951, 0.156], ["Ba", 0.9864, 0.1157, 0.2967], ["O", 0.9771, 0.4619, 0.9656], ["O", 0.0527, 0.625, 0.5112], ["O", 0.3545, 0.1012, 0.6001], ["Zr", 0.8592, 0.5553, 0.8888], ["Zr", 0.4469, 0.3988, 0.2785], ["Ba", 0.6334, 0.8152, 0.6574], ["Ba", 0.8747, 0.6679, 0.4419], ["Zr", 0.2507, 0.3578, 0.1325], ["O", 0.8291, 0.186, 0.4377], ["Zr", 0.2962, 0.7461, 0.6888], ["Ba", 0.0714, 0.4717, 0.6664], ["O", 0.1861, 0.7519, 0.0264], ["O", 0.0258, 0.1463, 0.9655], ["Ba", 0.9868, 0.7937, 0.6874], ["Ba", 0.6704, 0.6341, 0.1642], ["O", 0.7246, 0.2087, 0.7585], ["Ba", 0.9345, 0.2331, 0.8035], ["O", 0.4293, 0.7826, 0.7483], ["O", 0.7311, 0.8301, 0.0864], ["O", 0.4831, 0.1906, 0.798], ["O", 0.9609, 0.6889, 0.8621], ["O", 0.3114, 0.7444, 0.5376], ["O", 0.6189, 0.9522, 0.8329], ["O", 0.641, 0.1517, 0.9902], ["O", 0.7904, 0.4598, 0.5152], ["Ba", 0.0709, 0.721, 0.1787], ["Ba", 0.4278, 0.7871, 0.37], ["O", 0.4968, 0.2757, 0.3846], ["Ba", 0.1675, 0.1662, 0.6239], ["O", 0.2509, 0.0607, 0.9446], ["O", 0.4207, 0.9839, 0.2615], ["O", 0.7556, 0.5243, 0.0129], ["Zr", 0.8419, 0.8587, 0.191], ["Zr", 0.166, 0.2103, 0.9513], ["O", 0.5191, 0.44, 0.6045], ["O", 0.8518, 0.6806, 0.2344], ["Ba", 0.2502, 0.9864, 0.1709], ["O", 0.5355, 0.4823, 0.8736], ["O", 0.9459, 0.9024, 0.081], ["Ba", 0.3388, 0.6573, 0.1327], ["O", 0.1879, 0.868, 0.7261], ["O", 0.847, 0.2506, 0.1792], ["O", 0.8324, 0.8364, 0.5714], ["O", 0.2953, 0.3292, 0.2852], ["O", 0.5042, 0.7505, 0.0946], ["O", 0.9781, 0.3792, 0.361], ["O", 0.9371, 0.8805, 0.3157], ["Ba", 0.717, 0.9226, 0.419], ["Ba", 0.6007, 0.3763, 0.0316], ["O", 0.249, 0.5847, 0.7317], ["O", 0.2025, 0.3677, 0.5449], ["Ba", 0.6912, 0.2145, 0.2963], ["Ba", 0.3815, 0.3959, 0.8124], ["Ba", 0.566, 0.962, 0.1145], ["Ba", 0.9231, 0.4417, 0.1514], ["Ba", 0.3349, 0.1292, 0.3936], ["O", 0.2294, 0.7701, 0.2744], ["O", 0.1487, 0.2618, 0.7991], ["O", 0.6008, 0.4205, 0.2321], ["O", 0.7421, 0.0038, 0.2245], ["Ba", 0.6782, 0.4497, 0.7217], ["O", 0.9701, 0.2663, 0.6021], ["O", 0.6195, 0.735, 0.4376], ["Ba", 0.6136, 0.5149, 0.4406], ["Ba", 0.5517, 0.6972, 0.9037], ["O", 0.163, 0.038, 0.3572]]}, "run_times": ["r²SCAN and HSE06 on the channel's crystal in our DFT code (8 atoms): 279 s on 16 vCPUs (AMD EPYC).", "melt and quench of the insulator on the channel with PET-MAD, 10 runs (221 atoms): 909 to 2,658 s each on 16 vCPUs (AMD EPYC).", "r²SCAN relaxation of the stack in our DFT code, 10 runs (221 atoms): 402 to 1,176 s each on 16 vCPUs (Intel Xeon).", "melt, quench and vibrations of the glass with PET-MAD, on its energy's gradient, 6 runs (88 atoms): 2,381 to 2,729 s each on 4 vCPUs (AMD EPYC).", "r²SCAN relaxation of the glass in our DFT code, 6 runs (88 atoms): 186 to 476 s each on 16 vCPUs (AMD EPYC, Intel Xeon).", "levels of the glass in our DFT code, once with HSE06 and twice with dielectric-dependent PBE0, 6 runs (88 atoms): 244 to 349 s each on 16 vCPUs (AMD EPYC)."]}